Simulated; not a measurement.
{"formula": "Sr5Sb3", "space_group": "P6_3/mcm", "property": "electric field gradients and quadrupole couplings", "method": {"name": "r²SCAN+rVV10", "program": "dft", "known_error": "In our tests on 74 crystals, none a known magnet or with a U, 83 quadrupole couplings lay typically 10% from the measured ones, but small ones can be far off, and in four salts with nearly degenerate d orbitals Fe's Mössbauer splittings were mostly 1.6 to 3 times too large."}, "notes": ["The gradients are for atoms at rest. Vzz is the tensor's principal value of largest size. A coupling is the size of eQVzz/h, for the isotope's tabulated quadrupole moment Q (Stone, IAEA, INDC(NDS)-0833, 2021). A site's number counts its element's sites in the structure's order.", "Spin–orbit coupling is left out, which can move the gradients at and beside Sb. In our tests it moved some heavy elements' by next to nothing, and Bi's in Bi₂Se₃ by over half.", "The gradients are those of the magnetic state, whose order, uneven filling of the orbitals or slight distortion can give a site a gradient or an asymmetry that the structure's symmetry forbids. Where it makes a site's atoms differ, the largest is given. An NQR line leaves out the hyperfine field of that order, which would split it.", "The remaining notes are on the crystal's structure and ground state.", "r²SCAN+rVV10 can give a metal moments that are too large, or that the real one lacks, and can choose the wrong order."], "caution": "Some of these results are doubtful; see the notes after them.", "structure": {"cell": {"a": 9.525, "c": 7.377}, "sites": [["Sr", "4d", "1/3", "2/3", 0], ["Sr", "6g", 0.2533, 0, 0.25], ["Sb", "6g", 0.6102, 0, 0.25]], "relaxed_in": "r²SCAN+rVV10", "starting_structure": "a calculated one from the Materials Project"}, "values": {"sites": {"Sr1": {"Vzz_1e21_V_per_m2": 1.64, "asymmetry": 0.0, "isotope": "87Sr", "quadrupole_coupling_size_MHz": 12.1, "highest_NQR_line_MHz": 2.01}, "Sr2": {"Vzz_1e21_V_per_m2": -5.45, "asymmetry": 0.56, "isotope": "87Sr", "quadrupole_coupling_size_MHz": 40.2, "highest_NQR_line_MHz": 6.52}, "Sb": {"Vzz_1e21_V_per_m2": 4.93, "asymmetry": 0.92, "Vzz_axis": "along c", "isotope": "121Sb", "quadrupole_coupling_size_MHz": 64.7, "highest_NQR_line_MHz": 17.3}}}, "ground_state": {"method": "r²SCAN+rVV10", "program": "dft", "energy_above_hull_meV_per_atom": 0, "magnetic_order": "ferromagnetic", "kind_of_order_is_decided_in_this_method": false}, "notes_on_the_results": {"notes": ["By Löwdin's projections, Sb's p orbital along the axis of Vzz holds 1.31 electrons, and the two across it 1.34 each on average. These counts move charge from anions to cations, so they compare only between sites with like neighbours, and to about 0.03 electron. In our tests an imbalance of under 0.2 electron followed the gradient poorly.", "At Sr1 and Sr2, a coarser mesh of k-points may change the gradient by up to a quarter, or by 0.04 × 10²¹ V/m² where it is small.", "Where the asymmetry is near 1, Vzz's sign and axis say little.", "The remaining notes are on the crystal's structure and ground state.", "The magnetic order is undecided, since a rougher run with opposed spins, which are slight within the atomic spheres, ended near or below parallel spins and wasn't followed up.", "The ground state's bands, in r²SCAN+rVV10, touch or overlap only slightly, and that functional can close a real gap."]}, "run_times": {"this_property": ["r²SCAN+rVV10 single point with electric field gradients, 2 runs (16 atoms, spin-polarised): 41 s (189 k-points) and 59 s (441 k-points) on 16 vCPUs (AMD EPYC).", "r²SCAN+rVV10 single point (16 atoms, 189 k-points, spin-polarised): 52 s on 16 vCPUs (AMD EPYC).", "Together these used 41 vCPU-minutes."]}}